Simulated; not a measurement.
{"formula": "Sc2MnCuC", "space_group": "P4/mmm", "property": "orbital make-up of the electronic states", "method": {"name": "r²SCAN, with Löwdin's projections of the states", "program": "our DFT code", "known_error": "In our tests on 61 crystals, our DFT code and VASP agreed within 0.05 eV on a centre and 1 point on a share nine times in ten, but another choice of orbitals often changes a share by 10 to 60% of itself, and typically moves a centre by 0.1 eV, or by 0.3 for an early metal's d and 0.7 for a metal's p."}, "notes": ["Our DFT code projects the states on free atoms' orbitals, made orthogonal by Löwdin's method, and our own script averages over energy, so counts and shares are approximate.", "A shell's centre is the mean energy of the middle 80% of its filled states, over all its element's atoms, and its marks are the means around their 10% and 90% points. Its count includes its share of the bonds, so a formally empty shell has one too.", "Energies are from the Fermi level, and states are counted down to −12 eV, or −17 for Sc 3d and C 2p. A shell may have gaps between its marks, so its centre is a mean and needn't be a level. Weight in a distant band can pull a mark far out, and the centre too.", "Densities of states are of both spins, and are converged to about 5%, except beside narrow peaks and in dips. Those at the Fermi level are averaged over about 0.1 eV, so beside a steep edge they take in its tail.", "The rest of the states lies in shells that aren't named, such as most elements' outer s, or in no orbital, as between the atoms. Most metals' empty p shells aren't projected on, so their neighbours' counts and shares take in part of that weight.", "The d shell of Sc is wide enough to take in part of the neighbours' states, so its weight in the filled states and at the Fermi level can be too high.", "The remaining notes are on the crystal's structure and ground state.", "r²SCAN can give a metal moments that are too large, or that the real one lacks, and can choose the wrong order."], "values": {"filled_shells": {"Sc 3d": {"electrons_per_atom": 1.9, "centre_eV": -1.95, "lower_mark_eV": -5.6, "upper_mark_eV": -0.2}, "Mn 3d": {"electrons_per_atom": 5.6, "centre_eV": -2.71, "lower_mark_eV": -4.5, "upper_mark_eV": -0.9}, "Cu 3d": {"electrons_per_atom": 9.7, "centre_eV": -2.75, "lower_mark_eV": -3.1, "upper_mark_eV": -2.3}, "C 2p": {"electrons_per_atom": 3.6, "centre_eV": -3.14, "lower_mark_eV": -5.0, "upper_mark_eV": -1.2}}, "states_at_the_fermi_level_per_eV_per_atom": 0.4, "mean_states_per_eV_per_atom_in_ranges_from_the_fermi_level": {"−1.5 to 0 eV": 0.61, "−0.3 to 0 eV": 0.62, "0 to 0.3 eV": 0.29, "0 to 1.5 eV": 0.53}, "shares_at_the_fermi_level_percent": {"Sc 3d": 48, "Mn 3d": 12, "Cu 3d": 5, "C 2p": 3, "the rest": 32}, "states_at_the_fermi_level_per_eV_per_atom_of_its_element": {"Sc 3d": 0.47, "Mn 3d": 0.24, "Cu 3d": 0.1, "C 2p": 0.051}}, "structure": {"cell": {"a": 4.495, "c": 3.843}, "sites": [["Sc", "2e", 0, 0.5, 0.5], ["Mn", "1a", 0, 0, 0], ["Cu", "1c", 0.5, 0.5, 0], ["C", "1b", 0, 0, 0.5]], "relaxed_in": "r²SCAN", "starting_structure": "a calculated one from the Alexandria database"}, "ground_state": {"method": "r²SCAN", "program": "our DFT code", "energy_above_hull_meV_per_atom": 36, "magnetic_order": "antiferromagnetic"}, "notes_on_the_results": {"notes": ["Within 1.5 eV of the Fermi level the density of states, per eV and atom and averaged over about 0.1 eV, is highest (0.82) at +1.25 eV. Within 1.5 eV of the Fermi level it is lowest (0.29) at +0.10 eV."]}, "run_times": {"this_property": ["Our DFT code, r²SCAN single point with density of states (10 atoms, 320 k-points, 2,025-point k-mesh for the density of states, spin-polarised): 21 s on 16 vCPUs (AMD EPYC)."]}}